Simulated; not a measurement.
{"formula": "MgAgSb", "space_group": "F-43m", "property": "orbital make-up of the electronic states", "method": {"name": "r²SCAN, with Löwdin's projections of the states", "program": "our DFT code", "known_error": "In our tests on 61 crystals, our DFT code and VASP agreed within 0.05 eV on a centre and 1 point on a share nine times in ten, but another choice of orbitals often changes a share by 10 to 60% of itself, and typically moves a centre by 0.1 eV, or by 0.3 for an early metal's d and 0.7 for a metal's p."}, "notes": ["Our DFT code projects the states on free atoms' orbitals, made orthogonal by Löwdin's method, and our own script averages over energy, so counts and shares are approximate.", "A shell's centre is the mean energy of the middle 80% of its filled states, over all its element's atoms, and its marks are the means around their 10% and 90% points. Its count includes its share of the bonds, so a formally empty shell has one too.", "Energies are from the valence-band top, and states are counted down to −12 eV, or −17 for Sb 5s and Sb 5p. A shell may have gaps between its marks, so its centre is a mean and needn't be a level. Weight in a distant band can pull a mark far out, and the centre too.", "The shares of the highest filled and the lowest empty state are means over any states that are degenerate with them. Those within 0.3 eV can differ, since a flatter band nearby can outweigh that state.", "These states are calculated without spin–orbit coupling, which would split Sb 5p.", "The remaining notes are on the crystal's structure and ground state.", "A crystal with this formula and space group has been made, but this one began from another, predicted structure, and needn't have the same arrangement of atoms.", "With spin–orbit coupling a gap in r²SCAN is usually too narrow, so it needn't be nearer the real one than the gap without."], "caution": "Some of these results are doubtful; see the notes after them.", "structure": {"cell": {"a": 6.659}, "sites": [["Mg", "4a", 0, 0, 0], ["Ag", "4b", 0.5, 0.5, 0.5], ["Sb", "4c", 0.25, 0.25, 0.25]], "relaxed_in": "r²SCAN", "starting_structure": "a calculated one from the Open Quantum Materials Database"}, "values": {"filled_shells": {"Ag 4d": {"electrons_per_atom": 9.9, "centre_eV": -5.0, "lower_mark_eV": -5.6, "upper_mark_eV": -3.7}, "Sb 5s": {"electrons_per_atom": 1.8, "centre_eV": -9.99, "lower_mark_eV": -10.6, "upper_mark_eV": -5.8}, "Sb 5p": {"electrons_per_atom": 4.7, "centre_eV": -3.07, "lower_mark_eV": -5.6, "upper_mark_eV": -1.0}}, "shares_within_0.3_eV_of_the_valence_band_top_percent": {"Sb 5p": 81, "Ag 4d": 13, "the rest": 5}, "shares_within_0.3_eV_of_the_conduction_band_bottom_percent": {"Sb 5s": 6, "Sb 5p": 4, "Ag 4d": 3, "the rest": 87}, "shares_of_the_highest_filled_state_percent": {"Sb 5p": 83, "Ag 4d": 14, "the rest": 3}, "shares_of_the_lowest_empty_state_percent": {"Sb 5s": 21, "Ag 4d": 1, "the rest": 78}}, "ground_state": {"method": "r²SCAN", "program": "our DFT code", "energy_above_hull_meV_per_atom": 35, "magnetic_order": "none"}, "notes_on_the_results": {"notes": ["The rest of the states lies in shells that aren't named, such as most elements' outer s, or in no orbital, as between the atoms. At the conduction-band bottom it is so large that the named shells are a poor description. Most metals' empty p shells aren't projected on, so their neighbours' counts and shares take in part of that weight.", "The remaining notes are on the crystal's structure and ground state.", "Another structure of this formula, one from the Materials Project in space group F-43m too but with its atoms arranged differently, lies 15 meV per atom below the crystal.", "Another structure of this formula, a measured one (COD 1543081) in space group I-4c2, lies 12 meV per atom below the crystal.", "Without spin–orbit coupling, a narrow gap in r²SCAN of a compound of Sb, Te, Hg or Tl can be too wide as well as too narrow."]}, "run_times": {"this_property": ["Our DFT code, r²SCAN single point with density of states (3 atoms, 8×8×8 k-mesh, 15×15×15 k-mesh for the density of states): 17 s on 4 vCPUs (Intel Xeon)."]}}